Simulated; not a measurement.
{"material": "amorphous SiO₂/largely crystalline HfO₂ with an oxide layer of 50% Al and 50% Ba", "family": "dipole layers between amorphous silica and largely crystalline hafnia", "design": {"dopant": "Ba", "codopant": "Al", "share": 50}, "added_cations_1e14_per_cm2": {"Al": 3.63, "Ba": 3.63}, "method": "Learned potentials made this structure. NEP89 quenched the two films, and PET-MAD relaxed them, and then, with every mass set to 25 u, melted the middle of the stack at 5000 K, held it at 3200 K for 4.5 ps, cooled it to 1400 K in 9 ps and then to 100 K, and relaxed it. r²SCAN at 500 eV (PAW, Γ point, dipole correction) then relaxed it for up to 12 steps, towards 0.12 eV/Å. Atoms tagged 0 stayed where the potentials put them, and those tagged 2 moved as one body. The undoped stacks' and crystalline oxides' values were calculated beforehand in the DFT code, with the same PAW files. A threshold shift is the vacuum step of a blank, which is the same stack with a layer of HfO₂, less this stack's.", "check_against_measurements": "This method missed its check: for six elements, differences between mean shifts were 0.32 V off, where 0.25 was allowed and predicting no change gives 0.44. That supports a large change's direction, and not its size. The other quantities are unchecked. Measured with Al alone, in other stacks: +40 mV for each 10¹⁴/cm² (Suarez-Segovia et al., IEEE Electron Device Letters), and +0.12 V for 0.56 nm of its oxide (Zheng et al., IEEE Transactions on Electron Devices, 2022). No measured shift was compared for Ba.", "limits": "There is no silicon channel, gate metal or fixed charge, and the layer was put at the interface by hand. The potentials have no explicit long-range electrostatics. PET-MAD's energies favour large dipoles more than r²SCAN's do, so it probably exaggerates differences between layers. The slab's free faces can set its gap. The melt's height is fixed by an assumed volume for each oxide, which the added thickness mostly repeats.", "note": "This is one small glass. Its step scatters from glass to glass by 0.6 to 1.2 V, depending on the layer, so only the mean of many is a prediction. A state's shares are as the DFT code divides it among the atoms, and another division would give other shares.", "zero_of_the_shifts": "The blank only adds HfO₂ to HfO₂, which should shift nothing, yet its vacuum step lies 0.26 ± 0.05 V from that of the stack with no layer, for an unknown cause. So the zero of these shifts is unsure by about that much, and those from the blank were mostly more negative than the measured ones.", "threshold_shift_of_all_cells_V": {"mean": -0.695, "standard_error": 0.081, "cells": 128, "mean_from_the_stack_with_no_layer": -0.43}, "r2SCAN": {"vacuum_step_hafnia_less_silica_eV": -0.315, "slab_gap_eV": 3.446, "highest_filled_state_shares": {"Si": 0.04, "O": 0.94, "Hf": 0.0, "Ba": 0.02, "Al": 0.0}, "lowest_empty_state_shares": {"Si": 0.42, "O": 0.57, "Hf": 0.0, "Ba": 0.01, "Al": 0.0}, "threshold_shift_V": -1.602, "largest_force_left_eV_per_angstrom": 0.113, "dopants": {"Al": {"effective_coordination_number": 4.14, "oxygen_bond_angstrom": 1.767, "share_of_its_oxygens_on_Si": 0.47, "share_of_its_oxygens_on_Hf": 0.6}, "Ba": {"effective_coordination_number": 5.55, "oxygen_bond_angstrom": 2.697, "share_of_its_oxygens_on_Si": 0.59, "share_of_its_oxygens_on_Hf": 0.45}}, "Si_O_Si_bridges": 41, "oxygens_on_one_Si": 13, "O_O_bonds": 0}, "structure_from_the_learned_potentials": {"cell_angstrom": [10.5, 10.5, 29.0], "elements": "Si Si O O Si O Si O O O O O Si O O O Si O O O O Si O O Si O O O O O Si O O O O O O Si O O Si O O O Si O O O O O O Si O Si O O O Si O Si Si O Si Si Si Si Si O Si O Si O O O O Hf O Hf O O Hf O O Hf Hf Hf O Hf Hf O Hf O O O O O O O O Hf Hf O O O Hf Hf O Hf O O O O O Hf O O Hf Hf O O O Hf O O O O O Hf O O O Hf Hf O O O O Hf Hf Hf O O O O Ba Ba O Al O Ba Ba O O Al Al O O Al O O O O", "tags": "111011001010100101001111001110011000111011100111001000000111101000000110222122221111121121111222212122212212221121122211112111211122212211212121111111111111111111", "positions_angstrom": [[9.068, 8.568, 13.057], [9.944, 5.808, 12.163], [0.587, 6.67, 11.273], [8.092, 8.083, 7.702], [0.108, 2.502, 8.938], [7.803, 9.112, 12.197], [3.524, 4.917, 7.728], [3.116, 3.634, 6.783], [9.56, 7.956, 9.782], [4.098, 6.416, 5.236], [4.163, 3.478, 11.711], [0.769, 2.7, 5.807], [2.7, 8.364, 14.358], [2.774, 8.664, 6.206], [2.64, 6.227, 7.369], [7.758, 1.752, 9.553], [5.498, 5.743, 5.868], [0.143, 4.628, 12.92], [1.29, 6.825, 5.28], [4.812, 10.078, 5.8], [3.745, 8.057, 10.112], [4.462, 4.676, 10.709], [9.19, 6.951, 13.085], [1.469, 9.169, 10.018], [6.309, 0.128, 5.994], [5.06, 5.32, 7.374], [5.392, 8.146, 12.201], [3.988, 5.97, 11.598], [3.571, 4.604, 9.329], [6.863, 2.955, 7.437], [2.055, 2.389, 6.763], [5.17, 1.694, 9.309], [1.685, 7.217, 14.822], [10.346, 6.828, 7.621], [1.585, 2.335, 8.321], [8.13, 5.674, 8.715], [6.083, 3.145, 13.927], [5.235, 0.63, 10.541], [3.641, 0.112, 10.703], [6.619, 6.899, 5.812], [7.003, 2.894, 15.219], [0.006, 2.338, 10.454], [7.025, 7.246, 10.44], [3.594, 10.123, 8.235], [2.75, 7.057, 5.975], [8.64, 5.236, 11.23], [6.096, 4.78, 10.392], [6.104, 9.767, 10.254], [6.418, 1.572, 5.235], [9.166, 7.465, 5.38], [5.799, 1.253, 11.899], [3.431, 10.082, 6.628], [10.021, 4.987, 5.87], [7.791, 7.989, 6.095], [2.642, 0.963, 6.265], [6.151, 4.342, 5.261], [6.517, 0.387, 7.579], [3.976, 7.579, 11.674], [10.359, 9.064, 12.1], [0.327, 8.2, 10.763], [3.084, 9.467, 9.67], [9.66, 3.036, 7.79], [7.42, 5.693, 10.219], [9.029, 7.041, 8.541], [10.364, 6.546, 6.01], [6.956, 3.012, 5.804], [6.589, 1.735, 8.464], [8.534, 3.008, 5.408], [9.867, 3.431, 6.215], [8.536, 3.483, 15.047], [6.614, 8.595, 11.242], [7.341, 9.453, 5.542], [5.892, 7.382, 23.759], [8.284, 9.131, 21.752], [3.084, 0.381, 23.707], [10.368, 2.223, 15.425], [5.563, 2.132, 21.948], [9.701, 0.378, 22.237], [5.891, 0.382, 23.759], [3.035, 9.133, 21.75], [8.18, 10.156, 16.102], [8.966, 9.328, 17.889], [4.196, 9.14, 18.056], [0.22, 0.204, 18.47], [5.351, 3.744, 18.302], [7.036, 9.131, 23.337], [9.404, 0.53, 19.977], [7.993, 2.205, 19.566], [4.45, 7.382, 22.232], [3.642, 7.351, 20.088], [2.894, 9.162, 19.577], [10.027, 1.549, 13.663], [1.67, 0.346, 19.964], [5.563, 5.631, 21.947], [3.034, 2.133, 21.75], [0.642, 0.378, 23.763], [3.034, 5.635, 21.75], [4.314, 0.387, 16.217], [8.332, 3.882, 23.711], [8.074, 5.82, 19.68], [1.787, 5.629, 23.337], [5.891, 3.883, 23.761], [0.312, 9.13, 21.949], [4.128, 5.232, 17.903], [7.037, 5.631, 23.338], [1.787, 2.129, 23.337], [6.667, 3.904, 16.5], [7.036, 2.13, 23.338], [0.642, 3.88, 23.765], [3.082, 3.881, 23.706], [6.874, 7.362, 19.423], [1.324, 9.028, 18.298], [8.284, 2.133, 21.753], [2.985, 5.509, 19.518], [9.392, 7.391, 20.127], [3.084, 7.382, 23.708], [9.7, 7.379, 22.238], [4.451, 3.882, 22.233], [0.023, 4.155, 16.402], [1.74, 3.84, 19.962], [9.448, 3.908, 20.114], [0.277, 3.973, 18.529], [0.312, 5.629, 21.951], [1.31, 5.748, 18.431], [7.275, 1.31, 15.472], [4.027, 2.162, 18.159], [0.311, 2.13, 21.952], [2.685, 2.092, 19.684], [4.264, 3.845, 20.117], [6.916, 4.086, 19.568], [0.644, 7.379, 23.762], [1.788, 9.128, 23.336], [9.7, 3.879, 22.238], [6.426, 9.495, 16.82], [8.333, 7.382, 23.712], [8.333, 0.38, 23.71], [4.18, 0.361, 20.046], [7.99, 8.966, 19.646], [4.451, 0.383, 22.234], [5.276, 0.467, 18.3], [5.562, 9.132, 21.947], [6.549, 2.003, 18.168], [8.284, 5.634, 21.752], [1.818, 2.148, 15.404], [8.297, 2.442, 11.948], [0.092, 7.293, 16.826], [2.869, 8.151, 12.691], [8.612, 4.146, 16.744], [3.606, 1.641, 13.651], [2.238, 4.749, 14.368], [1.481, 0.862, 12.303], [1.09, 2.085, 18.254], [10.003, 0.577, 16.496], [4.905, 2.388, 12.873], [4.735, 9.161, 16.353], [8.911, 9.072, 14.579], [6.847, 0.109, 19.624], [3.05, 0.912, 15.131], [2.219, 9.908, 14.573], [9.002, 2.765, 17.889], [4.136, 8.157, 15.105], [8.819, 5.509, 17.836]]}, "structure_after_r2SCAN": {"cell_angstrom": [10.5, 10.5, 29.0], "elements": "Si Si O O Si O Si O O O O O Si O O O Si O O O O Si O O Si O O O O O Si O O O O O O Si O O Si O O O Si O O O O O O Si O Si O O O Si O Si Si O Si Si Si Si Si O Si O Si O O O O Hf O Hf O O Hf O O Hf Hf Hf O Hf Hf O Hf O O O O O O O O Hf Hf O O O Hf Hf O Hf O O O O O Hf O O Hf Hf O O O Hf O O O O O Hf O O O Hf Hf O O O O Hf Hf Hf O O O O Ba Ba O Al O Ba Ba O O Al Al O O Al O O O O", "tags": "111011001010100101001111001110011000111011100111001000000111101000000110222122221111121121111222212122212212221121122211112111211122212211212121111111111111111111", "positions_angstrom": [[8.97, 8.588, 13.003], [9.907, 5.816, 12.22], [0.531, 6.664, 11.296], [8.092, 8.083, 7.702], [0.124, 2.574, 8.951], [7.729, 9.116, 12.107], [3.524, 4.917, 7.728], [3.116, 3.634, 6.783], [9.534, 7.951, 9.781], [4.098, 6.416, 5.236], [4.048, 3.398, 11.516], [0.769, 2.7, 5.807], [2.434, 8.374, 14.207], [2.774, 8.664, 6.206], [2.64, 6.227, 7.369], [7.755, 1.73, 9.54], [5.498, 5.743, 5.868], [0.072, 4.66, 13.04], [1.29, 6.825, 5.28], [4.812, 10.078, 5.8], [3.696, 8.037, 10.061], [4.441, 4.666, 10.667], [9.104, 6.978, 13.078], [1.422, 9.161, 10.008], [6.309, 0.128, 5.994], [5.06, 5.32, 7.374], [5.295, 8.186, 12.162], [4.02, 5.956, 11.566], [3.534, 4.638, 9.304], [6.863, 2.955, 7.437], [2.055, 2.389, 6.763], [5.156, 1.697, 9.277], [1.347, 7.306, 14.676], [10.346, 6.828, 7.621], [1.585, 2.335, 8.321], [8.13, 5.674, 8.715], [5.795, 3.291, 13.739], [5.163, 0.621, 10.503], [3.571, 0.115, 10.676], [6.619, 6.899, 5.812], [6.659, 2.96, 15.037], [-0.033, 2.505, 10.462], [6.934, 7.24, 10.398], [3.594, 10.123, 8.235], [2.75, 7.057, 5.975], [8.605, 5.269, 11.243], [6.086, 4.748, 10.363], [6.02, 9.76, 10.188], [6.418, 1.572, 5.235], [9.166, 7.465, 5.38], [5.686, 1.227, 11.881], [3.431, 10.082, 6.628], [10.021, 4.987, 5.87], [7.791, 7.989, 6.095], [2.642, 0.963, 6.265], [6.151, 4.342, 5.261], [6.517, 0.387, 7.579], [3.905, 7.557, 11.628], [10.283, 9.082, 12.082], [0.29, 8.192, 10.781], [3.036, 9.455, 9.657], [9.66, 3.036, 7.79], [7.394, 5.7, 10.213], [9.029, 7.041, 8.541], [10.364, 6.546, 6.01], [6.956, 3.012, 5.804], [6.589, 1.735, 8.464], [8.534, 3.008, 5.408], [9.867, 3.431, 6.215], [8.204, 3.51, 14.86], [6.522, 8.596, 11.19], [7.341, 9.453, 5.542], [5.342, 7.462, 23.518], [7.734, 9.211, 21.51], [2.534, 0.461, 23.465], [10.092, 2.305, 15.244], [5.013, 2.212, 21.707], [9.151, 0.458, 21.996], [5.341, 0.462, 23.518], [2.485, 9.213, 21.508], [7.811, 10.235, 15.907], [8.57, 9.432, 17.694], [3.791, 9.182, 17.877], [-0.242, 0.288, 18.273], [4.874, 3.801, 18.057], [6.486, 9.211, 23.095], [8.918, 0.627, 19.757], [7.518, 2.287, 19.335], [3.9, 7.462, 21.991], [3.155, 7.412, 19.841], [2.425, 9.239, 19.342], [9.784, 1.564, 13.506], [1.188, 0.427, 19.745], [5.013, 5.711, 21.706], [2.484, 2.213, 21.509], [0.092, 0.458, 23.521], [2.484, 5.715, 21.509], [4.02, 0.379, 16.047], [7.782, 3.962, 23.47], [7.581, 5.894, 19.44], [1.238, 5.709, 23.096], [5.341, 3.963, 23.52], [-0.238, 9.21, 21.708], [3.566, 5.209, 17.549], [6.487, 5.711, 23.096], [1.237, 2.209, 23.096], [6.302, 3.988, 16.292], [6.486, 2.21, 23.096], [0.092, 3.96, 23.524], [2.533, 3.961, 23.464], [6.39, 7.428, 19.123], [0.888, 9.126, 18.043], [7.734, 2.213, 21.512], [2.51, 5.581, 19.265], [8.878, 7.476, 19.886], [2.534, 7.462, 23.467], [9.15, 7.459, 21.996], [3.901, 3.962, 21.992], [-0.325, 4.227, 16.219], [1.264, 3.936, 19.747], [8.936, 3.995, 19.892], [-0.195, 4.077, 18.346], [-0.238, 5.709, 21.709], [0.851, 5.852, 18.202], [6.862, 1.364, 15.258], [3.546, 2.225, 17.897], [-0.239, 2.21, 21.711], [2.197, 2.17, 19.437], [3.782, 3.932, 19.847], [6.419, 4.184, 19.316], [0.094, 7.459, 23.521], [1.238, 9.208, 23.095], [9.15, 3.959, 21.997], [6.104, 9.499, 16.664], [7.783, 7.462, 23.47], [7.783, 0.46, 23.468], [3.678, 0.456, 19.81], [7.492, 9.034, 19.394], [3.901, 0.463, 21.993], [4.816, 0.545, 18.097], [5.012, 9.212, 21.705], [6.07, 2.091, 17.944], [7.734, 5.714, 21.511], [1.542, 2.147, 15.278], [8.129, 2.556, 11.896], [-0.372, 7.404, 16.584], [2.727, 8.108, 12.57], [8.224, 4.214, 16.531], [3.396, 1.676, 13.548], [2.083, 4.846, 14.862], [1.31, 0.983, 12.17], [0.617, 2.181, 18.038], [9.588, 0.692, 16.296], [4.7, 2.379, 12.753], [4.431, 9.146, 16.216], [8.709, 9.103, 14.509], [6.376, 0.195, 19.41], [2.776, 0.925, 14.976], [1.993, 9.934, 14.358], [8.555, 2.842, 17.678], [3.84, 8.112, 14.993], [8.432, 5.562, 17.632]]}, "run_times": ["melt and quench of 2 cells with the learned potential PET-MAD, 64 runs (162 atoms): 2,515 to 5,271 s each on 4 vCPUs (AMD EPYC, Intel Xeon).", "r²SCAN relaxation, 128 runs (162 atoms): 84 to 915 s each on 16 vCPUs (AMD EPYC, Intel Xeon).", "HSE06 single point, 4 runs (162 atoms): 379 to 1,149 s each on 16 vCPUs (AMD EPYC, Intel Xeon)."]}